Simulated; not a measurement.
{"formula": "KIO3", "space_group": "R3m", "property": "large polarons", "method": {"name": "r²SCAN, by Fröhlich's model and Feynman's solution of it, from the band masses, the Born charges and the vibrations at Γ", "program": "dft", "known_error": "In our tests on six simple semiconductors and halides, the electrons' coupling lay within 20% of the value that follows from measurements in five (listed by Devreese, arXiv:cond-mat/0004497) and was half of it in CuCl (whose measured phonon we took from memory), and holes, edges of d or f bands and compounds of Pb, Bi or Po weren't tested."}, "notes": ["Spin–orbit coupling is left out. Where an edge is made of the levels of I, other than s levels, it can change that carrier's mass severalfold, and the other values change with the mass.", "Masses are in electron masses, at the polar phonons' energy from each band edge, and α is the Fröhlich coupling. The model leaves out short-range forces, which can trap a carrier whatever its α.", "Here k is in the reciprocal vectors of the cell that is given.", "The remaining notes are on the crystal's structure and ground state.", "The gap in r²SCAN is typically 20 to 30% too narrow, by our tests.", "With spin–orbit coupling a gap in r²SCAN is usually too narrow, so it needn't be nearer the real one than the gap without."], "caution": "Some of these results are doubtful; see the notes after them.", "values": {"electron_frohlich_coupling": 2.96, "electron_polaron_binding_meV": 99, "electron_polaron_mass_m_e": 0.97, "hole_frohlich_coupling": 3.58, "hole_polaron_binding_meV": 121, "hole_polaron_mass_m_e": 1.7, "mean_longitudinal_polar_phonon_meV": 32}, "structure": {"cell": {"a": 6.24, "c": 7.95}, "sites": [["K", "3a", 0, 0, 0], ["I", "3a", 0, 0, 0.5043], ["O", "9b", 0.1484, 0.8516, 0.3963]], "relaxed_in": "r²SCAN", "starting_structure": "a calculated one from the Materials Project"}, "ground_state": {"method": "r²SCAN", "program": "dft", "energy_above_hull_meV_per_atom": 8, "magnetic_order": "none"}, "notes_on_the_results": {"notes": ["ε∞ is 3.41 and ε₀ is 9.32, and 1/ε∞ − 1/ε₀, as a mean over directions, is 0.186. The longitudinal polar modes that screen most lie between 15 and 100 meV. One mean stands for them only roughly.", "Electrons, at the zone-boundary point k = (0, 0, 1.5): the conductivity mass is 0.52, and α uses ⟨√m⟩² = 0.50, over 2 bands. Summed over the polar modes, α is 2.96, and with a mean phonon of 32 meV the length √(ħ/2mω) is 15.3 Å. The polaron is bound by 99.0 meV, and its mass is 0.97. The bands' mixing, which is left out, would make the polaron heavier. By direction and band, the masses run from about 0.29 to 1.0 or more, so one mass stands for them only roughly.", "Holes, at the zone-boundary point k = (0, 0, 1.5): the conductivity mass is 0.73, and α uses ⟨√m⟩² = 0.74. Summed over the polar modes, α is 3.58, and with a mean phonon of 32 meV the length √(ħ/2mω) is 12.6 Å. The polaron is bound by 121 meV, and its mass is 1.7.", "The remaining notes are on the crystal's structure and ground state.", "The crystal lies 8 meV per atom above another structure of this formula, one from the Materials Project in space group P1."]}, "run_times": {"this_property": ["r²SCAN DFPT Γ-point phonons, permittivity and Born charges with their ground state (5 atoms, 196 k-points, further k-points of its own for the field's response): 21 s on 16 vCPUs (Intel Xeon).", "r²SCAN single point with band energies (5 atoms, 108 k-points, bands at 56 k-points): 8 s on 4 vCPUs (Intel Xeon).", "Together these used 6.1 vCPU-minutes."]}}